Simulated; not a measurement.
{"property": "core-level binding energies and their shifts (XPS)", "surface": "hydroxylated monoclinic HfO₂(-111), with 2.3 terminal OH and 2.3 bridging OH per nm²", "species": "O (oxygen atom), adsorbed whole. It is bonded to 2 Hf and 1 O of the surface.", "structure_from": "r²SCAN+rVV10 in our DFT code relaxed it, after a search with a learned potential. It's the lowest structure found in which the adsorbate stays whole, and its reactions, which may lead lower, weren't searched for. In that functional it lies at -2.61 eV from the clean slab and the free adsorbate.", "series": ["Core levels after adsorption of single atoms on hydroxylated monoclinic HfO₂(-111), with 2.3 terminal OH and 2.3 bridging OH per nm², changing the element", "Core levels after adsorption of OHx on hydroxylated monoclinic HfO₂(-111), with 2.3 terminal OH and 2.3 bridging OH per nm², changing the number of H", "Core levels after adsorption of O on hydroxylated crystalline oxides, changing the oxide", "Core levels after adsorption of O on hydroxylated HfO₂, changing its form and face", "Core levels after adsorption of O on the metals, nitrides and oxides that meet in selective deposition, changing the surface", "Core levels after adsorption of O on monoclinic HfO₂(-111), changing how the surface is ended"], "slab": "The slab was cut from the bulk crystal, with 3 trilayers, of which the lowest is held. Water was split on it, at places that were sought with the learned potential PET-MAD and ranked in r²SCAN+rVV10. Its back has the same ending, which is held too. Here its cell has 12 H, 79 O and 36 Hf in all, on 1.31 nm², which makes 0.76 of the added species per nm². A terminal OH can lean over to bridge two Hf at almost no change of energy, so an adsorbate can move it. On the like face of ZrO₂ every OH is bridging.", "definition": "A binding energy is the energy that takes one electron out of that atom's core shell, with the other electrons relaxed and the nuclei held, as in the main line of an X-ray photoelectron spectrum (XPS). It counts from the clean face's vacuum level, with the substrate's own lines held where they are on the clean face, as spectra are aligned in practice. A measured spectrum counts from the sample's Fermi level, and so lies several eV lower, so it's the distances between the lines here, the substrate's included, that compare with one. A shift is this line less the other, so that a positive one is a higher binding energy. Its initial-state part is the change in the depth of the shell's Kohn–Sham level without a hole, and its final-state part is the rest, which is negative where the hole is better screened. Satellites, multiplets and vibrations are left out.", "method": "Plane-wave PAW DFT in VASP 6.6.1, in r²SCAN, HSE06 and PBEsol, all on that one structure, with a cutoff of 450 eV, real-space projectors, Gaussian smearing of 0.05 eV, the Γ point, and the Coulomb kernel cut off across the vacuum. The PAW files are H, O and Hf_sv_GW. Each energy is the difference of two self-consistent total energies, with and without the hole (ΔSCF). The hole is spherical and has no spin, and the rest of the core is frozen. The runs have no spin. The electron leaves the slab. Our own classical correction turns the thin slab, with a hole in every cell, into a thick solid with one hole. It treats the hole as a charge in a layered dielectric (after Komsa and Pasquarello, Phys. Rev. Lett. 110, 095505, 2013), whose permittivity is the slab's own answer to a field in r²SCAN. With a hole the bands' fillings are held, with few or no empty bands, so VASP's warnings of too few bands and of their order are expected. The energy is minimised until a step gains under 3 meV, or for at most 16 steps (twice, if those still gain over 30), in PBEsol from the ground state's orbitals, and then in each other functional from the last one's. That aims at the state which grows out of the ground state, though where the hole pulls an empty level down, electrons can drift into it. Charges are Bader's, from critic2, and count the hole's own. They're only a rough guide to a shift, since a hole makes its atom's basin swell, and the border between two atoms of one element moves easily. So a species' gain of Bader electrons overstates what the hole draws from the slab, most of all where its atom is bonded to the surface. A bond here is a distance within about 0.4 Å of the sum of two covalent radii.", "scale": "The calculation gives only differences, so each functional is made to match one measured line of each element, which no shift depends on: O 1s at 539.9 eV in H2O gas (as given by Ozaki et al., 2016); Hf 4f7/2 at 14.2 eV from the Fermi level in hafnium (as given by the X-Ray Data Booklet), with HSE06 made to match r²SCAN on HfCl4 gas instead. ", "known_errors": "Our lab check was on OH, water and small molecules on oxides, half of them on TiO₂. r²SCAN missed 14 measured shifts between two lines of one element in one sample by 0.30 eV on average, or 11% of their mean size (HSE06 by 0.31 eV and PBEsol by 0.29 eV), and by 1.1 at most, and had the right sign in 14 of the 14 of 0.2 eV or more. It missed 4 distances between lines of unlike elements by 0.34 eV on average, or 0.16% (HSE06 by 0.26 eV and PBEsol by 0.53 eV), and by 0.5 at most. That met our own marks. It had no case like this one, with such a species on this sort of substrate, so these values' errors may be larger. A transition metal's own line in a compound is less sure: r²SCAN missed 6 measured shifts of Ti, Cr, Fe and Co between gases by 0.45 eV on average, or 18% (HSE06 by 0.30 eV). The scale of Hf is set in a metallic crystal, and carries over to other materials less well. On such scales r²SCAN's binding energies of gases were off from measurements by -0.1 to +0.1 eV for Sn, -1.2 to -0.3 eV for Ti, -1.1 to -0.3 eV for Cr, +0.3 to +0.4 eV for Fe and +0.2 to +0.9 eV for Co (at most 0.3%), and no other element was tested. A distance between such a line and another element's has that error too, and shifts between like compounds should be surer. On the molecules by which we chose the PAW files, r²SCAN's shifts differed on average from those of all-electron PySCF, whose whole core relaxes, by 0.03 eV for O (2%; 8 molecules; 0.05 eV in the final-state part alone) and 0.04 eV for Hf (2%; 3 molecules; 0.25 eV in the final-state part alone). In tests on a few insulators and semiconductors, a line moved by 0.03 eV on average and 0.16 at most with the holes twice as far apart, at the same coverage (21 holes, in PBEsol); by 0.03 eV on average and 0.10 at most with a thicker slab (9 holes, in PBEsol); by 0.01 eV on average and 0.08 at most with a finer k-mesh (15 holes, in PBEsol); by 0.03 eV on average and 0.13 at most with a cutoff of 600 eV and exact projectors (9 holes, in r²SCAN). Between our thin slabs of one compound, the distance of the substrate's own lines from each other varies by up to about 0.4 eV (0.7 in SrTiO₃). No shift of a surface species from a free molecule was checked against measurements, and such a one also has the error of the face's vacuum level. The lines are for this coverage, and include the field of the species in the other cells. In three PBEsol tests outside metals, a quarter of the coverage moved a line by 0.14 to 0.37 eV, or 14 to 27% of the species' change to the vacuum level. A line also depends on its structure: bonds 0.02 Å shorter moved one molecule's Hf 4f by 0.22 eV.", "substrate": {"about": "Its own lines are of a hole on one atom near the clean slab's middle, which is only 5 Å under its outermost atoms, moved by their initial-state shifts to the mean of that element's atoms there.", "binding_energy_eV": {"Hf 4f7/2": {"r²SCAN": 21.33, "HSE06": 21.31, "PBEsol": 20.97}, "O 1s": {"r²SCAN": 535.2, "HSE06": 535.2, "PBEsol": 535.35}}, "standard_deviation_of_those_atoms'_levels_in_r²SCAN_eV": {"Hf": 0.05, "O": 0.21}, "electronic_permittivity_in_the_slab's_middle_in_r²SCAN": 4.4, "change_of_the_vacuum_level_from_the_clean_face's_in_r²SCAN_eV": 0.0}, "lines": [{"line": "O 1s", "atom": "O1", "which_is": "O, bonded to O and 2 Hf of the surface", "atoms_like_it_with_itself": 1, "bond_lengths_ang": {"surface O": [1.48], "surface Hf": [2.12, 2.33]}, "height_over_the_clean_face's_outermost_heavy_atom_ang": -0.3, "doubt": "Its energy was slow to settle, probably as electrons drifted into a level that the hole pulls down. So every functional's value may include some or all of that transfer, and a measured line may be split, or lie higher. ", "binding_energy_eV": {"r²SCAN": 537.43, "HSE06": 537.58, "PBEsol": 537.49}, "shifts": [{"from": "the substrate's own line", "eV": {"r²SCAN": 2.23, "HSE06": 2.39, "PBEsol": 2.15}, "initial-state_part_in_r²SCAN_eV": 1.95, "final-state_part_in_r²SCAN_eV": 0.28}, {"from": "free H2O's O bonded to 2 H", "eV": {"r²SCAN": -2.47, "HSE06": -2.32, "PBEsol": -2.41}, "initial-state_part_in_r²SCAN_eV": 1.59, "final-state_part_in_r²SCAN_eV": -4.06}], "in_r²SCAN": {"bader_charge_without_and_with_the_hole_e": [-0.61, -0.35], "species'_gain_of_bader_electrons_with_the_hole": 0.74, "correction_for_the_hole's_images_already_included_eV": 2.3}}, {"line": "Hf 4f7/2", "atom": "Hf2", "which_is": "surface Hf bonded to 7 O, and to O of the species", "atoms_like_it_with_itself": 1, "bond_lengths_ang": {"O": "2.04 to 2.42", "species O": [2.33]}, "height_over_the_clean_face's_outermost_heavy_atom_ang": -1.8, "binding_energy_eV": {"r²SCAN": 21.47, "HSE06": 21.47, "PBEsol": 21.09}, "shifts": [{"from": "the substrate's own line", "eV": {"r²SCAN": 0.15, "HSE06": 0.17, "PBEsol": 0.12}, "initial-state_part_in_r²SCAN_eV": 0.0, "final-state_part_in_r²SCAN_eV": 0.15}], "in_r²SCAN": {"bader_charge_without_and_with_the_hole_e": [2.65, 2.79], "correction_for_the_hole's_images_already_included_eV": 2.25}}, {"line": "O 1s", "atom": "O3", "which_is": "surface O bonded to 3 Hf, and to O of the species", "atoms_like_it_with_itself": 1, "bond_lengths_ang": {"Hf": [2.24, 2.27, 2.27], "species O": [1.48]}, "height_over_the_clean_face's_outermost_heavy_atom_ang": -1.3, "doubt": "Its energy was slow to settle, probably as electrons drifted into a level that the hole pulls down. So every functional's value may include some or all of that transfer, and a measured line may be split, or lie higher. ", "binding_energy_eV": {"r²SCAN": 537.59, "HSE06": 537.6, "PBEsol": 537.71}, "shifts": [{"from": "the substrate's own line", "eV": {"r²SCAN": 2.39, "HSE06": 2.41, "PBEsol": 2.36}, "initial-state_part_in_r²SCAN_eV": 2.03, "final-state_part_in_r²SCAN_eV": 0.36}], "in_r²SCAN": {"bader_charge_without_and_with_the_hole_e": [-0.79, -0.46], "correction_for_the_hole's_images_already_included_eV": 2.29}}, {"line": "Hf 4f7/2", "atom": "Hf4", "which_is": "surface Hf bonded to 6 O, and to O of the species", "atoms_like_it_with_itself": 1, "bond_lengths_ang": {"O": [2.02, 2.05, 2.13, 2.14, 2.2, 2.27], "species O": [2.12]}, "height_over_the_clean_face's_outermost_heavy_atom_ang": -1.7, "binding_energy_eV": {"r²SCAN": 21.38, "HSE06": 21.38, "PBEsol": 21.02}, "shifts": [{"from": "the substrate's own line", "eV": {"r²SCAN": 0.06, "HSE06": 0.08, "PBEsol": 0.05}, "initial-state_part_in_r²SCAN_eV": -0.12, "final-state_part_in_r²SCAN_eV": 0.18}], "in_r²SCAN": {"bader_charge_without_and_with_the_hole_e": [2.65, 2.79], "correction_for_the_hole's_images_already_included_eV": 2.24}}], "agreement_of_the_functionals": {"shifts_whose_sign_they_agree_on": 4, "shifts_whose_sign_they_disagree_on": 0, "other_shifts_within_0.1_eV_of_zero_in_one_or_more": 1, "their_mean_span": "0.10 eV, or 7% of the shifts' mean size"}, "clean_face's_top_atoms'_binding_energies_in_r²SCAN_eV": ["O bonded to H and Hf, 0.0 Å deep: 535.96", "Hf bonded to 7 O, 1.9 Å deep: 21.28", "Hf bonded to 7 O, 2.2 Å deep: 21.59", "O bonded to H and 2 Hf, 0.6 Å deep: 536.22", "O bonded to 3 Hf, 1.3 Å deep: 534.75", "O bonded to 3 Hf, 1.2 Å deep: 535.15", "Hf bonded to 6 O, 1.9 Å deep: 21.52", "O bonded to 4 Hf, 2.8 Å deep: 535.51", "O bonded to 3 Hf, 2.0 Å deep: 534.75", "O bonded to 3 Hf, 1.7 Å deep: 535.11", "O bonded to 3 Hf, 3.2 Å deep: 535.19"], "structure": {"about": "In Å, with z along the outward normal. The atoms with lines are numbered, and the rest of the species and the slab's nearest atoms follow.", "cell_ang": [[11.87, 0.0, 0.0], [-4.945, 11.033, 0.0], [0.0, 0.0, 22.0]], "atoms": ["O1 0.00 0.00 0.00", "Hf2 -1.70 -0.64 -1.47", "O3 0.43 -1.07 -0.92", "Hf4 1.34 0.97 -1.33", "O 2.59 2.52 -1.65", "O -2.07 -1.47 0.36", "O 2.29 -0.10 -2.79", "O -3.67 -1.19 -1.65", "O -2.76 1.18 -1.34", "O -0.45 0.92 -2.47", "O 3.03 0.14 -0.31", "O -1.19 -2.60 -2.26", "H -1.41 -1.33 1.04", "O 0.26 2.83 -0.84", "Hf 0.87 -3.20 -1.59", "O -2.04 -0.65 -3.86", "H 3.55 0.86 0.13", "O 2.82 -2.53 -1.37", "H -2.76 -2.84 0.13", "Hf -4.79 0.61 -1.58", "Hf 4.04 -0.91 -1.88", "Hf 1.49 4.34 -1.60", "Hf -1.52 2.76 -1.88", "O 0.89 -3.29 -3.54", "O 1.22 1.50 -4.76", "Hf -0.91 -2.47 -4.37", "O -3.28 -3.59 -0.30"]}, "run_times": ["the ground state of a slab in VASP, in PBEsol and then r²SCAN and then HSE06, with its answer to a field (127 atoms): 5,594 s on 16 vCPUs (AMD EPYC).", "a core hole of a slab in VASP, in PBEsol and then r²SCAN and then HSE06, 4 runs (127 atoms): 1,977 to 2,923 s each on 16 vCPUs (AMD EPYC, Intel Xeon)."]}